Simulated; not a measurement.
{"formula": "LaScPt2Zn", "space_group": "I-4m2", "property": "optical response and colour of a metal", "method": {"name": "r²SCAN", "program": "dft", "known_error": "In our tests on 21 metals, its reflectance near 633 nm missed the measured one by 4 percentage points in the median, but by 19 to 28 in copper, TiN and AuAl₂, and in an earlier test by 38 in VN."}, "notes": ["The spectrum is that of independent particles, without local fields or spin–orbit coupling. The free electrons' damping isn't calculated, but taken as 0.1 eV. The transitions between bands are smeared by 0.1 eV, and their lifetimes, which would smooth peaks and dips, are left out.", "A reflectance is a flat surface's at normal incidence, and the colour is that of its mirror reflection in daylight. They and ε are means over polarisations. The film is free-standing and has that mean ε, and the sunlight is AM1.5G. The sphere is far smaller than the wavelength, and a value for a range is a mean over photon energy. The dip is the lowest clear local minimum from 390 to 750 nm, and its place is only rough.", "r²SCAN misplaces the f levels of La, so the transitions from or to them are unreliable.", "The lowest plasmon is taken as the first energy at which ε₁ rises through zero with an ε₂ under 2, or under 5 if that zero is sharp. The strongest peak of energy loss can lie far higher. Over 8 eV ε₁ often grazes zero, so the plasmon can be many eV wide, and another zero could have counted. Its energy hasn't been tested against measurement."], "values": {"unscreened_plasma_energy_of_free_electrons_eV": 3.78, "least_unscreened_plasma_energy_over_polarisations_eV": 3.49, "polarisation_of_plasmon_and_onset": "across c", "lowest_plasmon_eV": 11.95, "interband_onset_eV": null, "reflectance_percent": {"450 nm": 34, "550 nm": 47, "633 nm": 51, "650 nm": 51}, "permittivity_at_633_nm": {"ε1": -2.4, "ε2": 13}, "dip_in_reflectance": {"wavelength_nm": 480, "reflectance_percent": 32}, "interband_ε2": {"0.5 eV": 67, "0.75 eV": 64, "1 eV": 36, "1.25 eV": 22, "1.5 eV": 15, "2 eV": 13, "3 eV": 11, "5 eV": 7.1}, "plasmonic_quality_−ε1/ε2_at_633_nm": 0.19, "colour_CIELAB": {"L*": 73, "a*": 4, "b*": 14, "C*": 14}, "sunlight_absorbed_by_an_opaque_piece_percent": 43, "daylight_through_a_10_nm_film_percent": 41, "width_of_hyperbolic_range_eV": 0.0, "absorption_of_a_small_sphere_in_water_um2_per_um3": {"400 to 700 nm": 19, "700 to 1350 nm": 6.9}, "mean_interband_ε2_from_800_to_2500_nm": 39}, "structure": {"cell": {"a": 4.094, "c": 12.432}, "sites": [["La", "2a", 0, 0, 0], ["Sc", "2c", 0, 0.5, 0.25], ["Pt", "4e", 0, 0, 0.3894], ["Zn", "2d", 0, 0.5, 0.75]], "relaxed_in": "r²SCAN", "starting_structure": "a calculated one from the Alexandria database"}, "ground_state": {"method": "r²SCAN", "program": "dft", "energy_above_hull_meV_per_atom": 45, "magnetic_order": "none"}, "notes_on_the_results": {"notes": ["The free electrons' plasma energy is 3.78 eV (3.9 across c and 3.5 along c). The plasmon is given for light polarised across c, where the crystal conducts best. That polarisation's ε₁ first rises through zero at 2.44 eV, but with an ε₂ of 6.3 that is too damped to count as a plasmon. The lowest zero that is sharp, or has little loss, is the plasmon at 11.95 eV.", "Up to 8 eV, the mean ε₂ of the transitions between bands has a local peak of 16 at 3.4 eV. For light polarised across c, the ε₂ of the transitions between bands is already over 1 at 0.3 eV, the lowest energy that is looked at, so no onset is given. A clear window, in which it stays under 1 just above the plasmon, is looked for only where the plasmon lies under 5 eV.", "At 633 nm, depending on the polarisation, it reflects 52% across c and 50% along c, a contrast of 2 points.", "Between 0.5 and 5 eV, a small sphere of it in water absorbs with its most prominent peak at 2.36 eV, where its cross-section for each volume is 29 μm² per μm³ and ε is −1.4 + 7.0i for the polarisation that absorbs most. By 5 eV that cross-section has risen further, to 71. The sphere's plasmon needs ε₁ near −3.5 and a small ε₂.", "From 3.37 eV to 4.22 eV, ε₁ is negative for one polarisation and positive for another, and that is the widest of several such stretches. But to count as hyperbolic it has to be larger in size than ε₂ in both, and no such range is 0.05 eV wide. Within that stretch it comes nearest at 3.48 eV, where ε is 3.8 + 13i across c and −6.1 + 20i along c."]}, "run_times": {"this_property": ["r²SCAN single point with independent-particle optics (5 atoms, 576 k-points, 95 bands, k·p interpolation between the k-points): 63 s on 4 vCPUs (AMD EPYC)."]}}